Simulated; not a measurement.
{"material": "amorphous Si₈₄Ba₁₆ oxide", "nominal_atomic_percent": {"Ba": 5.63, "O": 64.79, "Si": 29.58}, "how_its_cells_were_made": "The learned potential PET-MAD-S 1.6 cooled 6 melts of about 100 atoms (starting temperature 4100 to 4500 K) at 89 to 99 K/ps, with its pressure corrected to DFT's, to 45% of their starting temperature, and then to 300 K in a few ps. VASP, in r²SCAN+rVV10 without spin, then relaxed each glass's atoms and volume at 0 K. Springs kept the hot anions from pairing. So fast a quench leaves more disorder than a real glass has, and the composition may really crystallise or unmix.", "cell": "Number 4 of 6. One cell's values scatter about the glass's.", "atoms_in_the_cell": {"Ba": 6, "O": 66, "Si": 30}, "structure": {"method": "A learned potential's quench, last relaxed in r²SCAN+rVV10 by our DFT code.", "cubic_cell_side_angstrom": 11.494, "positions_angstrom": {"Ba": [[8.09, 3.03, 3.21], [10.2, 8.2, 10.88], [2.61, 6.79, 1.37], [11.46, 8.62, 4.16], [0.47, 3.44, 0.24], [2.14, 8.31, 8.28]], "O": [[3.49, 4.34, 1.21], [3.92, 8.28, 6.06], [5.97, 1.68, 10.31], [9.54, 1.46, 4.23], [5.3, 9.71, 7.75], [4.1, 1.07, 0.57], [0.73, 10.4, 7.25], [6.88, 10.72, 5.96], [8.18, 2.05, 0.33], [6.42, 5.37, 7.62], [0.11, 0.15, 3.16], [2.31, 6.16, 10.34], [1.25, 4.52, 5.56], [7.27, 11.27, 8.53], [3.75, 10.03, 1.14], [7.06, 7.28, 3.24], [3.5, 0.54, 2.99], [10.16, 9.16, 6.11], [9.03, 3.85, 7.57], [0.35, 2.74, 3.75], [6.53, 7.69, 6.38], [2.53, 8.75, 3.69], [11.19, 8.53, 8.62], [10.36, 3.72, 9.94], [10.13, 4.25, 5.14], [7.56, 10.04, 3.62], [7.58, 6.65, 0.73], [6.35, 5.47, 4.98], [8.5, 8.85, 1.62], [2.12, 5.54, 7.83], [3.4, 1.15, 9.58], [0.27, 0.98, 5.67], [2.76, 0.29, 6.4], [2.09, 3.51, 9.56], [1.23, 7.22, 6.06], [9.84, 10.72, 8.26], [6.15, 6.12, 10.2], [9.07, 1.65, 8.86], [5.68, 5.17, 2.49], [7.67, 3.63, 9.81], [4.52, 7.12, 3.79], [9.55, 6.73, 2.63], [0.03, 6.2, 0.91], [11.04, 5.54, 7.25], [5.42, 8.21, 0.09], [4.74, 7.25, 8.29], [11.33, 9.81, 1.23], [1.67, 0.28, 1.08], [10.71, 0.96, 0.72], [9.93, 4.2, 1.86], [6.35, 10.39, 1.26], [0.22, 5.43, 3.37], [8.6, 6.04, 6.24], [6.1, 3.64, 0.53], [1.18, 1.38, 8.17], [7.74, 8.33, 10.17], [5.12, 2.7, 2.69], [8.63, 11.49, 1.77], [5.02, 9.71, 4.27], [6.02, 0.61, 3.86], [5.22, 0.8, 7.19], [3.36, 2.63, 7.42], [8.88, 11.25, 10.63], [4.27, 4.77, 9.08], [4.2, 2.05, 5.04], [5.0, 10.71, 10.48]], "Si": [[10.64, 5.6, 2.1], [6.33, 10.62, 4.46], [5.19, 8.25, 7.08], [4.64, 0.81, 10.55], [8.77, 0.1, 9.02], [7.74, 10.2, 2.04], [10.73, 9.59, 7.51], [9.72, 4.91, 6.6], [5.86, 6.26, 3.64], [9.12, 0.72, 0.41], [9.13, 3.26, 9.09], [2.49, 2.19, 8.71], [6.97, 2.79, 10.97], [0.13, 4.19, 4.44], [5.43, 5.84, 8.81], [3.89, 8.52, 4.42], [6.78, 7.4, 10.96], [3.21, 0.06, 1.48], [3.91, 1.43, 6.49], [5.17, 9.79, 0.33], [4.95, 3.96, 1.64], [7.01, 6.13, 6.33], [11.1, 1.31, 4.22], [4.66, 1.48, 3.61], [6.19, 11.02, 7.39], [8.15, 7.32, 2.07], [0.16, 11.31, 1.56], [1.05, 5.76, 6.62], [2.67, 5.05, 9.28], [1.18, 0.4, 6.85]]}}, "density": {"method": "The volume that VASP's r²SCAN+rVV10 gave after the learned potential's quench.", "known_error": "It was 4% from the measured density (root mean square) in 45 oxide glasses and dense films.", "g_per_cm3": 2.98}, "thermal_conductivity": {"method": "Calculated by the harmonic theory of Allen and Feldman, in r²SCAN+rVV10 without spin, by our plane-wave PAW DFT code. That relaxed the cell's atoms again at its volume, to 0.003 eV/Å, and found its force constants by perturbation theory, at 500 eV and Γ. They were interpolated to 4×4×4 wavevectors, with the long-ranged forces of the Born charges. A mode's diffusivity sums its couplings to the others by the heat flux, and we gave that sum's delta function a Gaussian's standard deviation of 1.4 meV, which is four spacings of the lower half of the modes. The modes have Bose–Einstein statistics, and the structure is frozen at every temperature. Anharmonicity, the long free paths of sound waves, any electrons' heat and a film's interfaces are left out.", "known_error": "It usually reads low, and it failed its check on films. For about 55 bulk oxide glasses at room temperature, it gave a median 0.8 of the measured value, and 0.65 to 1.1 for eight in ten. About a quarter of those were measured as diffusivities, which we multiplied by our own heat capacities. For 19 oxide and nitride films the median was 0.8 too, but that range was 0.5 to 1.6, and it predicted the changes between one laboratory's films no better than assuming none. In–Zn and In–Ga–Zn oxides read 0.45 to 0.75, and no oxide of Hf or Zr could be checked. Other temperatures are nearly unchecked, and the cold values can be much lower still, as Si₃N₄'s was at 100 K.", "at_300_k_w_per_m_k": 0.763, "along_x_y_and_z_at_300_k_w_per_m_k": [0.767, 0.673, 0.851], "by_temperature_w_per_m_k": {"100 K": 0.4, "150 K": 0.539, "200 K": 0.637, "250 K": 0.709, "300 K": 0.763, "400 K": 0.84, "500 K": 0.888, "600 K": 0.92}}, "dielectric_response": {"method": "Perturbation theory in r²SCAN+rVV10 by our DFT code, on a shifted 2×2×2 mesh, with the ions' part from the harmonic modes at Γ. One soft mode can dominate that part in a cell.", "known_error": "These weren't themselves checked against measurements. In 356 oxide cells both constants were a median 2% above those of a method in VASP, whose static constant erred by about 25% against measured oxides. That one was 1.6 to 1.8 times too high for five of nine films with much La or Zr, and only 0.4 to 0.6 of the four highest measured constants, those of Nb₂O₅, SrTa₂O₆, LaLuO₃ and a bismuth borate.", "electronic_dielectric_constant": 2.41, "static_dielectric_constant": 6.32, "mean_born_charges_e": {"Ba": 2.57, "O": -1.69, "Si": 3.19}}, "run_times": ["r²SCAN+rVV10 relaxation, perturbation theory with a field and Allen–Feldman sums in our DFT code (102 atoms): 507 s on 16 vCPUs (AMD EPYC)."]}